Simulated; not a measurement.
{"formula": "Ba3(VO)2(PO4)4", "space_group": "P-1", "property": "point defect", "of": {"defect": "N on O's site", "site": ["O", "2i", 0.0543, 0.4826, 0.1317]}, "method": {"name": "r²SCAN supercell at one k-point, searched from several starting structures in PBEsol, corrected for its size, and set against HSE06's band edges", "program": "VASP 6.6.1, with our DFT code for the band edges and the permittivity, and pydefect 0.10.1 for the correction", "known_error": "Twenty-four acceptors' levels were 0.26 eV from measured ones on average, and mostly too deep; formation energies were 0.5 eV off for Schottky and Frenkel pairs, nearly all in halides, and a like calculation of neutral oxygen vacancies was 0.8 eV off."}, "notes": ["The remaining notes are on the crystal's structure and ground state.", "The gap in r²SCAN is typically 20 to 30% too narrow, by our tests."], "caution": "Some of these results are doubtful; see the notes after them.", "values": {"host_band_gap_eV": 3.22, "stable_charges": [3, 2, 1, 0, -1], "transition_levels": [{"charges": "+3/+2", "above_valence_band_eV": 0.37, "below_conduction_band_eV": 2.85}, {"charges": "+2/+1", "above_valence_band_eV": 1.47, "below_conduction_band_eV": 1.75}, {"charges": "+1/0", "above_valence_band_eV": 1.99, "below_conduction_band_eV": 1.23}, {"charges": "0/-1", "above_valence_band_eV": 2.07, "below_conduction_band_eV": 1.15}], "formation_energy_with_fermi_level_at_valence_band_top_eV": {"+3": 0.77, "+2": 1.13, "+1": 2.6, "0": 4.58, "-1": 6.65}, "formation_energy_with_fermi_level_in_mid_gap_eV": 4.21, "growth_for_these_energies": {"chemical_potentials_from_elements_at_0_K_eV": {"N": -1.03, "O": -0.99}, "in_equilibrium_with": ["N₂ gas at 1000 K and 1 bar", "solid Ba₂P₂O₇ from the Materials Project", "solid BaVO₂(PO₄) from the Materials Project", "solid BaV(PO₄)₂ from OQMD"]}, "unpaired_electrons": {"+3": 0, "+2": 1, "+1": 0, "0": 1, "-1": 0}, "capture_of_a_carrier": {"charge_before": -1, "captures": "hole", "zero_phonon_line_eV": 2.07, "relaxation_energy_eV": 1.0, "mean_phonon_energy_meV": 71, "huang_rhys_factor": 14.0, "classical_barrier_to_nonradiative_capture_eV": 0.29, "emission_peak_if_radiative_eV": 1.07, "emission_width_at_300_K_eV": 0.67}}, "structure": {"cell": {"a": 4.747, "b": 8.826, "c": 9.494, "alpha": 89.07, "beta": 77.82, "gamma": 79.05}, "sites": [["Ba", "1a", 0, 0, 0], ["Ba", "2i", 0.421, 0.7863, 0.412], ["V", "2i", 0.2522, 0.5998, 0.7682], ["P", "2i", 0.1906, 0.6288, 0.1348], ["P", "2i", 0.2879, 0.1492, 0.2873], ["O", "2i", -0.0031, 0.7548, 0.2378], ["O", "2i", 0.0055, 0.2041, 0.2263], ["O", "2i", 0.0543, 0.4826, 0.1317], ["O", "2i", 0.2042, 0.1006, 0.4431], ["O", "2i", 0.2399, 0.5433, 0.6098], ["O", "2i", 0.2689, 0.6865, 0.9831], ["O", "2i", 0.4417, 0.2886, 0.2932], ["O", "2i", 0.4748, 0.575, 0.1959], ["O", "2i", 0.4717, 0.0162, 0.1895]], "relaxed_in": "r²SCAN", "starting_structure": "a guess, made by putting other elements into another crystal's structure, and relaxing or resizing it with learned potentials"}, "ground_state": {"method": "r²SCAN", "program": "our DFT code", "energy_above_hull_meV_per_atom": 0, "magnetic_order": "none"}, "notes_on_the_results": {"notes": ["Charges from +3 to −1 were calculated, in a supercell of 81 atoms whose images lie 10.8 Å apart. There, at one mean-value k-point, away from Γ, VASP relaxed 17 defect structures with PBEsol, and then, with r²SCAN, the best at each charge that the defect held. A relaxation stops, often at its first step in the second functional, once it is predicted to gain under 4 meV more in the first or 8 meV in the second, and that gain is counted. One that runs out of steps may have up to 50 meV left. The size correction (after Kumagai and Oba) uses a static permittivity of 8.5 to 15.4 by axis. Of three sites it is on the one that is lowest at a charge of −1, by 0.77 and 1.05 eV in PBEsol. Its other charges were started only there, and on another site its levels may differ. Of the nine sites that O has, only three were calculated.", "Aligned by the mean electrostatic potential, HSE06's valence-band top lies 0.78 eV below r²SCAN's, and its conduction-band bottom 0.48 eV above r²SCAN's, whose gap is 1.95 eV with the supercell's settings. Unless it is said below, a deep level stays put while those edges move, so its depth changes by that edge's shift.", "At a charge of −1, it has 1 P at 1.59 Å and 1 V at 1.71 Å, where O had 1 P at 1.55 Å and 1 V at 1.83 Å. At a charge of 0, with one unpaired electron and 53% of the atoms' spin on one N, it has 1 P at 1.64 Å and 1 V at 1.82 Å, where O had 1 P at 1.55 Å and 1 V at 1.83 Å. At a charge of +1, it has 1 O at 1.44 Å, 1 P at 1.71 Å and 1 V at 1.94 Å, where O had 1 P at 1.55 Å and 1 V at 1.83 Å, and lies 0.6 Å off the site. At a charge of +2, with one unpaired electron and 81% of the atoms' spin on one N and one O, it has 1 O at 1.32 Å, 1 P at 1.73 Å and 1 V at 2.00 Å, where O had 1 P at 1.55 Å and 1 V at 1.83 Å, and lies 0.5 Å off the site, and one O atom has moved 1.0 Å towards the defect's site. At a charge of +3, it has 1 O at 1.24 Å, where O had 1 P at 1.55 Å and 1 V at 1.83 Å (of which 1 V is now 2.10 Å away and 1 P is now 1.81 Å away), and lies 0.5 Å off the site, and one O atom has moved 1.1 Å towards the defect's site.", "By these energies the crystal can't form from O₂ at 1000 K and 1 bar (−1.10 eV for O), so the growth that needs the least of that gas is taken, whether or not it is the best.", "At a charge of −1 the defect can capture a hole from the valence-band top, which frees 2.07 eV. The atoms then move, by 2.4 amu^½ Å in mass-weighted distance, and give 1.00 eV to phonons, so the emission peaks at 1.07 eV. Of that relaxation, 0.36 eV is the correction for the cell's size, mostly for the ions' polarisation beyond it. The motion and its forces are only those within the cell. By the forces that set off that motion, the phonons' mean energy is 71 meV, and so the Huang–Rhys factor is 14. That makes the band 0.63 eV wide at half its height in the cold, and 0.67 eV at 300 K. The two states' parabolas cross 0.29 eV up, which is the classical barrier to capture without light. Any error in HSE06's gap passes into these energies. Stiff modes rule the phonons' mean energy, so the Huang–Rhys factor is a lower bound. The hole is taken from its band's edge, though by this method it first traps itself in this crystal, by 0.83 eV, which would lower the zero-phonon line by as much. In our tests in GaN, this method's emission peaks were 0.15 to 0.9 eV too low.", "The level (+3/+2) lies inside r²SCAN's own valence band, and would leave the gap if it moved with that edge to HSE06's. By this method, the last hole at a charge of +3 is bound hardly more deeply, if at all, than one that traps itself in the perfect crystal, which gains 0.83 eV with its self-interaction avoided. So it may belong or pass to the host, and that charge may not be stable. The charge 0 is stable by only 0.04 eV, which is within this method's error, so it may not be stable at all. Only the nearest neighbours are listed, so longer bonds may be left out. In such a compound of V, HSE06's gap may be too wide as well as too narrow, and the levels' depths err with it. The edges' error also passes into the formation energies of charged states, and of those with a shallow or localised carrier."]}, "run_times": {"this_property": ["Our DFT code, r²SCAN single point (27 atoms, 36 k-points): 8 s on 16 vCPUs (Intel Xeon).", "Our DFT code, HSE06 single point with band energies (27 atoms, 36 k-points, bands at 3 k-points): 7.8 min on 32 vCPUs (Intel Xeon).", "Our DFT code, r²SCAN single point with band energies (27 atoms, 63 k-points, bands at 4 k-points): 11 s on 16 vCPUs (Intel Xeon).", "Our DFT code, r²SCAN DFPT Γ-point phonons, permittivity and Born charges with their ground state (27 atoms, 48 k-points, further k-points of its own for the field's response): 2.3 min on 16 vCPUs (Intel Xeon).", "pydefect, finite-size charge corrections, 19 runs: 2 to 3 s each on 4 vCPUs, summing to 44 s.", "Its runs, timed or not, include those on the perfect crystal, and any on an element, but not those behind its hull of competing phases."]}}